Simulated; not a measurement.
{"formula": "Ca8PtAg2", "space_group": "C2/m", "property": "plasma frequency and Fermi velocity", "method": {"name": "r²SCAN", "program": "The DFT code and BoltzTraP2 26.3.1", "known_error": "In our tests on 28 metals, its plasma frequencies missed the measured ones by 13% in the median and were mostly too high, most of all in the magnets Fe and FeSn, at 1.7 and 2.6 times the measured."}, "notes": ["BoltzTraP2 interpolated the bands from 3455 irreducible k-points. The sums over the Fermi surface are at 300 K, without spin–orbit coupling. The plasma frequency is Drude's, unscreened. All electrons are taken to have one mean free path λ, which isn't calculated. Correlations that make electrons heavier are left out."], "values": {"plasma_frequency_eV": 3.05, "rms_fermi_velocity_1e5_m_per_s": 3.67, "resistivity_times_mean_free_path_1e-16_ohm_m2": 21.2, "lowest_plasma_frequency_eV": 2.96, "highest_plasma_frequency_eV": 3.15, "resistivity_times_mean_free_path_along_best_axis_1e-16_ohm_m2": 20.3, "resistivity_times_mean_free_path_along_worst_axis_1e-16_ohm_m2": 22.5}, "structure": {"cell": {"a": 18.969, "b": 5.197, "c": 7.173, "beta": 106.06}, "sites": [["Ca", "4i", 0.0888, 0, 0.4191], ["Ca", "4i", 0.1565, 0, 0.9645], ["Ca", "4i", 0.2893, 0, 0.6845], ["Ca", "4i", 0.4691, 0, 0.1955], ["Pt", "2a", 0, 0, 0], ["Ag", "4i", 0.3138, 0, 0.2797]], "relaxed_in": "r²SCAN", "starting_structure": "a calculated one from the Alexandria database"}, "ground_state": {"method": "r²SCAN", "program": "dft", "energy_above_hull_meV_per_atom": 62, "magnetic_order": "none"}, "notes_on_the_results": {"notes": ["The plasma frequency is 3.15 eV along b, 3.05 at 6° from the normal to the ab plane and 2.96 at 6° from a, with a root mean square of 3.05. On their own k-mesh, these sums have 0.82 states per eV and atom at the Fermi level.", "The resistivity times λ is 20.3 × 10⁻¹⁶ Ω m² along b, 20.8 along c and 22.5 normal to the bc plane, with a harmonic mean of 21.2."]}, "run_times": {"this_property": ["r²SCAN single point with band energies, 11 runs (11 atoms, 144 k-points): from 15 s (bands at 70 k-points) to 55 s (bands at 1,332 k-points) on 16 vCPUs, summing to 6.5 min.", "BoltzTraP2, band interpolation and Boltzmann transport, 4 runs (11 atoms, 7 bands): from 3 s (70 irreducible k-points) to 10 s (1,332 irreducible k-points) on 4 vCPUs (AMD EPYC), summing to 21 s.", "BoltzTraP2, band interpolation and Boltzmann transport (11 atoms, 7 bands, 3,455 irreducible k-points): 26 s on 32 vCPUs (Intel Xeon).", "Together these used 2.0 vCPU-hours."]}}